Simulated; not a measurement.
{"formula": "Ti2SnC", "space_group": "P6_3/mmc", "property": "relaxed structure and ground state", "method": {"name": "rev-vdW-DF2", "program": "VASP 6.6.1", "in_general": "The crystal is relaxed with density functional theory in VASP, a plane-wave PAW code, using rev-vdW-DF2, a nonlocal van der Waals functional, with spin. DFT starts from a learned potential's guess (PET-MAD or PET-OMat) where that lies near the starting structure, and from the starting structure too where the guess goes far. A few collinear magnetic orders are tried wherever a moment survives, and the relaxation keeps the starting symmetry unless such an order lowers it. All this is at 0 K, for perfectly ordered crystals, without zero-point energy, spin–orbit coupling or a Hubbard U. VASP gives the energies, forces and stresses, and our own optimiser moves the atoms and the cell, with the stress corrected for the finite cutoff."}, "structure": {"cell": {"a": 3.16, "c": 13.678}, "sites": [["Ti", "4f", "1/3", "2/3", 0.5813], ["Sn", "2c", "1/3", "2/3", 0.25], ["C", "2a", 0, 0, 0]], "relaxed_in": "rev-vdW-DF2", "starting_structure": "a calculated one from the Materials Project", "before_relaxation": {"space_group": "P6_3/mmc", "cell": {"a": 3.17, "c": 13.695}, "sites": [["Ti", "4f", "1/3", "2/3", 0.5813], ["Sn", "2c", "1/3", "2/3", 0.25], ["C", "2a", 0, 0, 0]]}}, "values": {"volume_Å3_per_atom": 14.79, "density_g_per_cm3": 6.36, "formation_energy_eV_per_atom": -0.788, "band_gap_eV": 0.0, "magnetic_order": "none"}, "notes_on_the_results": {"notes": ["Relaxed Ti₂SnC: space group P6_3/mmc, 8 atoms in the primitive cell, 14.79 Å³ per atom, 6.36 g/cm³", "Neighbours: Ti has 3 C at 2.14 Å, 9 Ti (3 at 2.88 and 6 at 3.16 Å) and 3 Sn at 2.94 Å. Sn has 6 Ti at 2.94 Å and 6 Sn at 3.16 Å [anticuboctahedron]. C has 6 Ti at 2.14 Å [CTi₆ octahedron, angles 85 to 95°].", "Formation energy: −0.788 eV per atom, from ω-Ti (space group P6/mmm; rev-vdW-DF2 puts this form 11 meV per atom lower than hcp Ti), grey Sn (space group Fd-3m) and graphite (space group P6_3/mmc).", "Magnetism: no moments. No lower state came from starting with parallel spins.", "Band gap (rev-vdW-DF2): none, so it is a metal. The density of states at the Fermi level, averaged over about 0.1 eV, is 0.44 per eV per atom."]}, "run_times": {"this_calculation": ["VASP, rev-vdW-DF2 single point, 4 runs (8 atoms): from 39 s (72 k-points, spin-polarised, light settings) to 77 s (507 k-points) on 16 vCPUs (Intel Xeon), summing to 3.6 min.", "The learned potential PET-OMat, finite-difference Hessian to precondition DFT's relaxation (8 atoms): 13 s on 4 vCPUs (AMD EPYC).", "VASP, rev-vdW-DF2 relaxation (8 atoms, 300 k-points, 4 steps): 2.6 min on 16 vCPUs (Intel Xeon).", "VASP, rev-vdW-DF2 single point with band energies (8 atoms, 441 k-points, bands at 114 k-points): 2.6 min on 16 vCPUs (Intel Xeon).", "Together these used 2.4 vCPU-hours."]}}